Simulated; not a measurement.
{"material": "amorphous SiO₂/largely crystalline HfO₂ with an oxide layer of 75% Hg and 25% Ta", "family": "dipole layers between amorphous silica and largely crystalline hafnia", "design": {"dopant": "Hg", "codopant": "Ta", "share": 25}, "added_cations_1e14_per_cm2": {"Hg": 5.44, "Ta": 1.81}, "method": "Learned potentials made this structure. NEP89 quenched the two films, and PET-MAD relaxed them, and then, with every mass set to 25 u, melted the middle of the stack at 5000 K, held it at 3200 K for 4.5 ps, cooled it to 1400 K in 9 ps and then to 100 K, and relaxed it. r²SCAN at 500 eV (PAW, Γ point, dipole correction) then relaxed it for up to 12 steps, towards 0.12 eV/Å. Atoms tagged 0 stayed where the potentials put them, and those tagged 2 moved as one body. The undoped stacks' and crystalline oxides' values were calculated beforehand in the DFT code, with the same PAW files. A threshold shift is the vacuum step of a blank, which is the same stack with a layer of HfO₂, less this stack's.", "check_against_measurements": "This method missed its check: for six elements, differences between mean shifts were 0.32 V off, where 0.25 was allowed and predicting no change gives 0.44. That supports a large change's direction, and not its size. The other quantities are unchecked. No measured shift was compared for Hg.", "limits": "There is no silicon channel, gate metal or fixed charge, and the layer was put at the interface by hand. The potentials have no explicit long-range electrostatics. PET-MAD's energies favour large dipoles more than r²SCAN's do, so it probably exaggerates differences between layers. The slab's free faces can set its gap. The melt's height is fixed by an assumed volume for each oxide, which the added thickness mostly repeats.", "note": "This is one small glass. Its step scatters from glass to glass by 0.6 to 1.2 V, depending on the layer, so only the mean of many is a prediction. A state's shares are as the DFT code divides it among the atoms, and another division would give other shares.", "zero_of_the_shifts": "The blank only adds HfO₂ to HfO₂, which should shift nothing, yet its vacuum step lies 0.26 ± 0.05 V from that of the stack with no layer, for an unknown cause. So the zero of these shifts is unsure by about that much, and those from the blank were mostly more negative than the measured ones.", "r2SCAN": {"vacuum_step_hafnia_less_silica_eV": -0.528, "slab_gap_eV": 2.746, "highest_filled_state_shares": {"O": 0.85, "Si": 0.0, "Hf": 0.05, "Hg": 0.11, "Ta": 0.0}, "lowest_empty_state_shares": {"O": 0.52, "Si": 0.05, "Hf": 0.01, "Hg": 0.4, "Ta": 0.01}, "threshold_shift_V": -0.448, "largest_force_left_eV_per_angstrom": 0.096, "dopants": {"Hg": {"effective_coordination_number": 2.68, "oxygen_bond_angstrom": 2.097, "share_of_its_oxygens_on_Si": 0.5, "share_of_its_oxygens_on_Hf": 0.43}, "Ta": {"effective_coordination_number": 4.5, "oxygen_bond_angstrom": 1.92, "share_of_its_oxygens_on_Si": 0.3, "share_of_its_oxygens_on_Hf": 0.5}}, "Si_O_Si_bridges": 43, "oxygens_on_one_Si": 10, "O_O_bonds": 0}, "structure_from_the_learned_potentials": {"cell_angstrom": [10.5, 10.5, 29.0], "elements": "O O O O O O Si O Si Si Si O O O O O Si Si Si O O O O O O Si Si Si O O O Si O O O O Si O O O O Si O O O O Si Si O O Si Si O O Si O O O O O Si Si Si Si O O O Si O O O Si O O Hf O O Hf O Hf O O O Hf O Hf O O O O Hf O Hf Hf Hf Hf O O O O O O Hf O O O Hf O Hf O O O O Hf O O Hf Hf O O O Hf O O Hf O Hf O O O Hf Hf O O O Hf Hf O O O O Hf O O O Hg O O Ta Hg Ta O O O O Hg Hg O O Hg O O Hg", "tags": "1011100110110100010100100110001000010111100100001000111100111110010101012111221222212211122121112112112221111211222212122112211221112212211122211111111111111111111", "positions_angstrom": [[7.962, 2.675, 9.666], [5.072, 6.774, 6.33], [7.35, 5.35, 9.316], [8.226, 4.411, 11.618], [1.364, 8.874, 11.84], [7.881, 7.636, 5.993], [1.552, 8.604, 6.335], [5.174, 6.668, 9.875], [4.063, 5.527, 9.644], [4.148, 9.952, 6.168], [8.092, 9.166, 10.925], [2.81, 6.05, 10.479], [2.979, 3.093, 6.237], [4.062, 2.359, 12.178], [3.766, 5.393, 8.06], [9.77, 1.144, 8.425], [4.413, 2.364, 6.469], [2.209, 6.938, 16.54], [8.202, 1.289, 8.828], [3.231, 4.77, 12.677], [1.189, 4.68, 7.819], [5.832, 3.13, 6.161], [1.936, 0.924, 11.858], [2.469, 7.542, 7.2], [9.342, 5.638, 5.272], [0.463, 7.614, 11.253], [3.547, 0.896, 11.722], [9.357, 4.074, 5.718], [6.7, 7.83, 8.184], [0.802, 9.751, 7.199], [0.574, 6.889, 9.79], [0.252, 5.694, 8.68], [4.373, 0.968, 5.62], [9.897, 6.681, 7.68], [2.63, 5.498, 5.737], [7.366, 7.758, 10.532], [3.447, 0.871, 8.622], [5.85, 4.129, 12.738], [0.589, 10.1, 9.892], [4.564, 4.175, 10.392], [9.522, 8.422, 11.308], [7.42, 2.819, 6.441], [1.883, 1.278, 8.439], [7.834, 2.436, 13.356], [0.444, 3.66, 5.63], [4.423, 2.023, 8.057], [1.805, 4.212, 6.362], [0.62, 0.262, 8.438], [7.186, 9.56, 12.218], [3.784, 10.035, 7.76], [9.432, 7.019, 6.139], [6.34, 7.835, 6.607], [4.356, 10.435, 12.716], [9.844, 4.637, 9.538], [6.71, 6.826, 9.434], [1.1, 6.484, 12.307], [8.34, 2.939, 5.032], [7.462, 1.465, 7.374], [2.655, 7.896, 15.309], [3.86, 0.592, 10.156], [4.43, 3.896, 12.001], [8.351, 4.24, 10.0], [2.725, 6.234, 12.109], [3.541, 6.37, 6.785], [8.438, 3.956, 7.116], [7.966, 10.404, 9.777], [2.795, 9.296, 5.463], [7.459, 4.007, 12.994], [5.598, 9.187, 6.043], [9.948, 0.456, 12.226], [0.24, 7.899, 5.596], [0.791, 10.353, 11.486], [7.802, 3.02, 21.949], [0.69, 0.492, 14.707], [2.458, 6.696, 19.867], [0.799, 9.925, 18.181], [7.802, 10.021, 21.95], [3.963, 1.266, 22.447], [3.723, 8.271, 20.291], [1.298, 6.515, 23.542], [7.846, 1.268, 23.907], [10.33, 6.517, 22.148], [10.329, 3.017, 22.15], [7.694, 2.82, 19.822], [2.593, 4.766, 23.918], [1.298, 3.015, 23.542], [6.322, 10.212, 18.1], [2.31, 5.364, 16.208], [8.923, 1.149, 20.316], [7.845, 4.768, 23.905], [6.553, 3.015, 23.536], [8.682, 9.435, 17.981], [9.216, 4.766, 22.434], [2.448, 2.959, 19.8], [5.256, 4.482, 18.356], [7.698, 10.012, 19.795], [0.152, 1.266, 23.962], [8.966, 4.709, 20.256], [5.471, 6.44, 18.892], [5.406, 1.265, 23.968], [6.386, 5.104, 16.756], [5.865, 8.074, 16.747], [1.299, 10.015, 23.542], [0.151, 4.767, 23.964], [2.552, 6.519, 21.96], [3.1, 7.197, 17.909], [10.223, 8.142, 18.687], [6.471, 4.542, 19.966], [5.046, 1.232, 18.727], [10.328, 10.015, 22.151], [1.205, 8.39, 20.09], [3.783, 1.266, 20.329], [5.076, 10.016, 22.155], [6.552, 6.514, 23.536], [2.593, 1.269, 23.919], [5.405, 8.264, 23.967], [4.999, 8.401, 18.482], [9.216, 1.266, 22.435], [1.114, 3.724, 18.609], [2.551, 3.02, 21.959], [7.803, 6.52, 21.949], [7.311, 6.489, 19.883], [3.454, 4.854, 20.154], [2.593, 8.268, 23.916], [3.965, 8.265, 22.445], [1.307, 1.324, 19.971], [7.335, 9.409, 16.35], [5.405, 4.765, 23.967], [7.845, 8.267, 23.904], [9.027, 2.885, 18.267], [2.269, 10.107, 19.792], [9.939, 4.742, 18.45], [0.151, 8.264, 23.964], [5.076, 3.016, 22.155], [8.498, 0.31, 15.157], [6.553, 10.014, 23.537], [9.216, 8.266, 22.434], [3.732, 10.107, 18.324], [6.427, 1.168, 20.181], [8.967, 8.273, 20.31], [5.077, 6.515, 22.153], [3.963, 4.765, 22.446], [2.551, 10.022, 21.96], [5.835, 10.338, 15.242], [3.721, 7.344, 12.677], [6.212, 0.994, 13.368], [8.186, 7.67, 15.603], [8.518, 6.516, 18.258], [7.906, 5.842, 15.956], [5.45, 8.323, 12.277], [9.634, 1.247, 13.986], [0.648, 6.266, 19.072], [6.346, 2.755, 18.204], [9.471, 4.98, 16.444], [7.784, 5.057, 14.202], [0.601, 9.226, 15.622], [10.238, 1.218, 18.119], [6.449, 8.394, 19.958], [0.638, 7.495, 16.786], [4.182, 9.188, 15.15], [3.841, 2.921, 18.291], [10.302, 2.965, 14.25], [1.095, 4.184, 15.152]]}, "structure_after_r2SCAN": {"cell_angstrom": [10.5, 10.5, 29.0], "elements": "O O O O O O Si O Si Si Si O O O O O Si Si Si O O O O O O Si Si Si O O O Si O O O O Si O O O O Si O O O O Si Si O O Si Si O O Si O O O O O Si Si Si Si O O O Si O O O Si O O Hf O O Hf O Hf O O O Hf O Hf O O O O Hf O Hf Hf Hf Hf O O O O O O Hf O O O Hf O Hf O O O O Hf O O Hf Hf O O O Hf O O Hf O Hf O O O Hf Hf O O O Hf Hf O O O O Hf O O O Hg O O Ta Hg Ta O O O O Hg Hg O O Hg O O Hg", "tags": "1011100110110100010100100110001000010111100100001000111100111110010101012111221222212211122121112112112221111211222212122112211221112212211122211111111111111111111", "positions_angstrom": [[7.96, 2.678, 9.641], [5.072, 6.774, 6.33], [7.365, 5.351, 9.324], [8.236, 4.345, 11.616], [1.339, 8.852, 11.837], [7.881, 7.636, 5.993], [1.552, 8.604, 6.335], [5.181, 6.636, 9.87], [4.061, 5.508, 9.639], [4.148, 9.952, 6.168], [8.108, 9.169, 10.914], [2.802, 6.039, 10.452], [2.979, 3.093, 6.237], [3.976, 2.343, 12.166], [3.766, 5.393, 8.06], [9.77, 1.144, 8.425], [4.413, 2.364, 6.469], [2.196, 6.592, 16.292], [8.202, 1.289, 8.828], [3.229, 4.771, 12.65], [1.189, 4.68, 7.819], [5.832, 3.13, 6.161], [1.876, 0.905, 11.816], [2.469, 7.542, 7.2], [9.342, 5.638, 5.272], [0.459, 7.585, 11.245], [3.494, 0.875, 11.72], [9.357, 4.074, 5.718], [6.7, 7.83, 8.184], [0.802, 9.751, 7.199], [0.59, 6.883, 9.775], [0.252, 5.694, 8.68], [4.373, 0.968, 5.62], [9.897, 6.681, 7.68], [2.63, 5.498, 5.737], [7.343, 7.777, 10.522], [3.447, 0.871, 8.622], [5.822, 4.077, 12.651], [0.612, 10.026, 9.846], [4.516, 4.13, 10.352], [9.509, 8.356, 11.277], [7.42, 2.819, 6.441], [1.883, 1.278, 8.439], [7.725, 2.34, 13.313], [0.444, 3.66, 5.63], [4.423, 2.023, 8.057], [1.805, 4.212, 6.362], [0.62, 0.262, 8.438], [7.205, 9.58, 12.203], [3.784, 10.035, 7.76], [9.432, 7.019, 6.139], [6.34, 7.835, 6.607], [4.277, 10.408, 12.723], [9.849, 4.631, 9.534], [6.712, 6.821, 9.435], [1.109, 6.465, 12.291], [8.34, 2.939, 5.032], [7.462, 1.465, 7.374], [2.623, 7.55, 15.056], [3.843, 0.58, 10.155], [4.392, 3.86, 11.964], [8.359, 4.23, 10.004], [2.735, 6.228, 12.081], [3.541, 6.37, 6.785], [8.438, 3.956, 7.116], [7.968, 10.392, 9.748], [2.795, 9.296, 5.463], [7.414, 3.935, 12.964], [5.598, 9.187, 6.043], [9.843, 0.375, 12.043], [0.24, 7.899, 5.596], [0.761, 10.314, 11.435], [7.826, 2.553, 21.658], [0.515, 0.165, 14.504], [2.502, 6.237, 19.578], [0.868, 9.477, 17.924], [7.825, 9.554, 21.659], [3.987, 0.799, 22.155], [3.77, 7.813, 19.991], [1.322, 6.048, 23.25], [7.869, 0.801, 23.616], [10.354, 6.05, 21.857], [10.353, 2.55, 21.859], [7.717, 2.363, 19.521], [2.616, 4.299, 23.627], [1.322, 2.548, 23.251], [6.341, 9.718, 17.829], [2.335, 5.022, 15.966], [8.955, 0.693, 20.017], [7.869, 4.301, 23.614], [6.576, 2.548, 23.245], [8.759, 9.071, 17.746], [9.239, 4.299, 22.143], [2.47, 2.495, 19.504], [5.261, 4.009, 18.079], [7.719, 9.558, 19.536], [0.176, 0.799, 23.671], [8.966, 4.294, 19.947], [5.423, 5.965, 18.678], [5.43, 0.798, 23.676], [6.37, 4.682, 16.55], [6.213, 7.439, 16.534], [1.322, 9.548, 23.251], [0.175, 4.3, 23.673], [2.576, 6.052, 21.669], [3.126, 6.833, 17.624], [10.281, 7.736, 18.443], [6.479, 4.063, 19.686], [5.071, 0.763, 18.438], [10.352, 9.548, 21.86], [1.256, 7.925, 19.838], [3.818, 0.793, 20.034], [5.1, 9.549, 21.864], [6.576, 6.048, 23.244], [2.617, 0.802, 23.628], [5.429, 7.798, 23.676], [5.072, 7.908, 18.181], [9.239, 0.799, 22.143], [1.119, 3.293, 18.35], [2.574, 2.553, 21.668], [7.827, 6.052, 21.658], [7.289, 6.01, 19.64], [3.466, 4.383, 19.866], [2.617, 7.801, 23.625], [3.989, 7.798, 22.154], [1.351, 0.856, 19.681], [7.452, 9.069, 16.121], [5.429, 4.298, 23.676], [7.868, 7.8, 23.613], [9.063, 2.459, 17.972], [2.33, 9.636, 19.503], [9.949, 4.317, 18.151], [0.175, 7.797, 23.673], [5.1, 2.548, 21.864], [8.365, 0.156, 15.028], [6.576, 9.547, 23.245], [9.24, 7.798, 22.143], [3.788, 9.622, 18.018], [6.456, 0.708, 19.889], [9.0, 7.827, 20.033], [5.101, 6.048, 21.862], [3.987, 4.298, 22.155], [2.574, 9.555, 21.669], [5.825, 9.882, 15.074], [3.755, 7.349, 12.571], [6.115, 0.927, 13.495], [8.447, 7.489, 15.338], [8.462, 6.146, 17.987], [7.837, 5.737, 15.934], [5.484, 8.348, 12.245], [9.516, 1.06, 13.847], [0.691, 5.841, 18.734], [6.37, 2.277, 17.917], [9.384, 4.693, 16.213], [7.714, 4.994, 14.136], [0.485, 8.84, 15.33], [10.302, 0.792, 17.853], [6.471, 7.925, 19.682], [0.627, 7.117, 16.506], [4.172, 8.782, 15.013], [3.849, 2.433, 17.987], [10.276, 2.717, 14.056], [1.036, 3.928, 14.964]]}, "run_times": ["melt and quench of 2 cells with the learned potential PET-MAD, 64 runs (163 atoms): 2,090 to 4,747 s each on 4 vCPUs (AMD EPYC, Intel Xeon).", "r²SCAN relaxation, 121 runs (163 atoms): 178 to 1,068 s each on 16 vCPUs (AMD EPYC, Intel Xeon).", "HSE06 single point, 3 runs (163 atoms): 569 to 988 s each on 16 vCPUs (AMD EPYC, Intel Xeon)."]}